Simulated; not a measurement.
{"formula": "Sr3Ir2C", "space_group": "C2/c", "property": "Bader charges", "method": {"name": "r²SCAN, with Bader's analysis of the density", "program": "our DFT code", "known_error": "In our tests on over 100 crystals, our DFT code's and VASP's mean charges of an element differed by 0.01 e in the median, and by about 0.3 e at most, in perchlorates, where our DFT code's match a calculation with all the electrons."}, "notes": ["A Bader charge is not an oxidation state: in a salt it's usually smaller, and in an alloy it also counts how the atoms share the space.", "Our own script averages the atoms' charges, and gives any maximum of the density on a bond between two like atoms of a non-metal or metalloid to those atoms.", "Electrons between the atoms, as in an electride, count as an atom's unless the density has a maximum there.", "The values leave out spin–orbit coupling."], "structure": {"cell": {"a": 9.406, "b": 8.826, "c": 7.206, "beta": 100.48}, "sites": [["Sr", "4e", 0, 0.1071, 0.25], ["Sr", "8f", 0.1728, 0.4292, 0.9889], ["Ir", "8f", 0.1608, 0.2296, 0.6273], ["C", "4e", 0, 0.7816, 0.25]], "relaxed_in": "r²SCAN", "starting_structure": "a calculated one from the Alexandria database"}, "values": {"mean_charges_e": {"Sr": 1.29, "Ir": -1.45, "C": -0.98}, "mean_basin_volumes_Å3": {"Sr": 20.7, "Ir": 34.8, "C": 15.2}}, "ground_state": {"method": "r²SCAN", "program": "our DFT code", "energy_above_hull_meV_per_atom": 26, "magnetic_order": "none"}, "run_times": {"this_property": ["Our DFT code, r²SCAN single point with Bader charges (12 atoms, 320 k-points): 15 s on 16 vCPUs (AMD EPYC)."]}}